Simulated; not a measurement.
{"formula": "Ni2Ir", "space_group": "C2/m", "property": "magnetic ground state among collinear orders", "method": {"name": "r²SCAN", "program": "dft", "known_error": "On metals of V to Ni other than oxides and halides in our tests, it told rightly whether a magnet has a net moment or is an antiferromagnet in 82 of 96, made strong magnets' net moments 14% too large on average, and gave moments to 13 of 22 that have no magnetic order. Its competing phases and elements may have used any of our builds. Put on one zero, their energies agreed within 0.13 meV per atom in nine of ten, but about one magnetic run in fifty ended in another state."}, "notes": ["The moments are spins alone, and a site's is that within a sphere whose radius is about 0.4 of its atom's shortest bond.", "A label such as Ni1 counts that element's sites, in the structure's order.", "The values with spin–orbit coupling rest on a further run, with no atom moved and the spins started along c. All the others leave it out.", "Moments that are too large can reverse the polarisation's sign, as they do in iron.", "In our tests r²SCAN made most magnetic metals' net moments too large, a few by over half. A weak moment can be several times too large, and even a large one may not be real."], "caution": "Some of these results are doubtful; see the notes after them.", "values": {"magnetic_order": "ferromagnetic", "kind_of_order_is_decided_in_this_method": true, "net_moment_μB_per_formula_unit": 2.13, "magnetisation_T": 0.69, "site_moments_μB": {"Ni1": 0.74, "Ni2": 0.87, "Ir": 0.63}, "spin_polarisation_at_fermi_level_percent": -29, "with_spin_orbit": {"sizes_of_spin_moments_μB": {"Ni": {"from": 0.66, "to": 0.83}, "Ir": 0.54}, "net_spin_moment_μB_per_formula_unit": 1.92}, "without_it_on_the_same_k_points": {"sizes_of_spin_moments_μB": {"Ni": {"from": 0.72, "to": 0.85}, "Ir": 0.61}, "net_spin_moment_μB_per_formula_unit": 2.07}, "list_of_orders": [{"order": "parallel spins", "energy_meV_per_magnetic_atom": 0}, {"order": "spins opposed in none of the Ir–Ni2 pairs at 2.53 Å, none of the Ni1–Ni2 pairs at 2.53 Å, all of the Ni1–Ni1 pairs at 2.58 Å and none of the Ni2–Ni2 pairs at 2.59 Å (0.4 to 0.8 μB on Ni and 0.3 μB on Ir)", "energy_meV_per_magnetic_atom": 10.7}, {"order": "spins opposed in 2/3 of the Ir–Ni2 pairs at 2.53 Å, none of the Ni1–Ni2 pairs at 2.53 Å, all of the Ni1–Ni1 pairs at 2.58 Å and all of the Ni2–Ni2 pairs at 2.59 Å (0.5 to 0.7 μB on Ni and 0.2 μB on Ir)", "energy_meV_per_magnetic_atom": 11.3}]}, "structure": {"cell": {"a": 12.572, "b": 2.617, "c": 4.401, "beta": 96.4}, "sites": [["Ni", "4i", 0.0852, 0, 0.3618], ["Ni", "4i", 0.251, 0, 0.7466], ["Ir", "4i", 0.4128, 0, 0.144]], "relaxed_in": "r²SCAN", "starting_structure": "a calculated one from the Alexandria database"}, "ground_state": {"method": "r²SCAN", "program": "dft", "energy_above_hull_meV_per_atom": 59}, "notes_on_the_results": {"notes": ["By their coarse meshes of k-points, the list's energies can be several meV off.", "The polarisation is averaged over about 0.1 eV, and is negative since it favours the minority spin.", "Another structure of this formula, one from Alexandria in space group Cmcm, lies 12 meV per atom below the crystal.", "This is the lowest state found from 34 collinear starts. The list's distances and energies, per Ni or Ir atom, are from rougher runs with fewer k-points, on the structure relaxed from parallel spins. With the two compared states relaxed and with the full k-points, the best other state lies 8.9 meV per Ni or Ir atom higher. The list leaves out further states, from +16.7 up."]}}